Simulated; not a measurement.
{"formula": "LuNi0.75Co0.25O3", "space_group": "Pnma", "property": "random alloy", "of": {"alloy": "LuNi1-xCoxO3", "x": 0.25}, "method": {"name": "r²SCAN+U (U = 2.3 eV on Co and 2.4 eV on Ni) on a special quasirandom cell of 80 atoms, at 0 K and without the entropy of mixing", "program": "The DFT code, and icet 4.0 for the arrangement", "known_error": "We have no test on such alloys, and in our tests on eight alloys of two metals, the mixing energy missed the measured or fitted one by 17 meV per atom on average, and by 48 in Cu–Au."}, "notes": ["In our tests two codes' mixing energies differed by up to 1.3 meV per atom, which here would be 0.03 eV in the interaction parameter.", "r²SCAN+U can choose the wrong magnetic order for an end member, or give one to a crystal that really has none.", "The cell holds only 4 Co atoms, so it is a rough stand-in for a random alloy.", "The distances are means over each shared site's 6 nearest atoms.", "The formation energy is relative to hcp Lu (ferromagnetic in r²SCAN, unlike the real metal; the moments lower that metal by about 25 meV per Lu atom), Co's fitted energy, Ni's fitted energy and O₂'s fitted energy."], "caution": "Some of these results are doubtful; see the notes after them.", "values": {"mixing_energy_meV_per_atom": 6.1, "interaction_parameter_eV_per_shared_site": 0.163, "formation_energy_eV_per_atom": -2.497, "net_spin_moment_μB_per_atom": 0.15, "mean_sizes_of_spin_moments_in_atomic_spheres_μB": {"Co": 0.05, "Ni": 1.13, "O": 0.05}, "density_g_per_cm3": 9.14, "volume_Å3_per_atom": 10.24, "volume_above_vegards_law_percent": 0.4, "mean_nearest_neighbour_distances_Å": {"Ni–O": 1.96, "Co–O": 1.93}}, "structure": {"cell": {"a": 5.518, "b": 7.281, "c": 5.097}, "sites": [["Lu", "4c", 0.0808, 0.25, 0.477], [{"Ni": 0.75, "Co": 0.25}, "4a", 0, 0, 0], ["O", "4c", 0.4642, 0.25, 0.6132], ["O", "8d", 0.1903, 0.5549, 0.6915]], "relaxed_in": "r²SCAN+U", "starting_structure": "one between the relaxed LuNiO3 and LuCoO3, both begun in the structure of LuNiO3, which is a measured one from the Crystallography Open Database"}, "ground_state": {"method": "r²SCAN+U", "program": "dft", "energy_above_hull_meV_per_atom": 11}, "notes_on_the_results": {"notes": ["Those differ slightly, which adds to the error of any difference between the runs, and can by itself fail a check.", "The cell has no gap in r²SCAN+U, so HSE06 wasn't run.", "Among measured and predicted phases the hull is of LuNiO3 (P2_1/c), Co3O4 (Fd-3m), Lu2O3 (Ia-3) and Lu2O2(O2) (C2/m), and lies 5 meV per atom below the end members in this structure, from which the mixing energy is taken.", "The mixing energy takes the end members on the cell's own k-points, and would be 6.1 meV per atom with them on their usual meshes. In our tests on small cells of metals, the k-points left errors of up to 4 meV per atom in the mixing energy.", "The cell's spins were started in the ferromagnetic order that was found for LuNiO3, with its ions' orbitals filled as in the end members. No other start was tried, so a lower state may exist, and a real alloy's spins may be disordered. The mixing energy is taken from each end member's own lowest state, which for LuCoO3 has no moments.", "The cell comes out as a metal with its U, which suits insulators: a U favours moments, and an order of charges or orbitals that would open a gap can be missed.", "The structure is the supercell's average, in LuNiO3's symmetry, and the atoms lie up to 0.06 Å from its sites. A learned potential took the relaxation's first steps, and DFT finished it."]}, "run_times": {"this_property": ["r²SCAN+U single point, 21 runs (20 atoms): from 13 s (24 k-points, spin-polarised, light settings) to 46 s (48 k-points, spin-polarised) on 4 vCPUs (AMD EPYC), summing to 10 min.", "r²SCAN+U single point, 22 runs (spin-polarised): from 13 s (20 atoms, 96 k-points, light settings) to 87 s (40 atoms, 96 k-points) on 16 vCPUs (AMD EPYC), summing to 14 min.", "r²SCAN+U search for the lowest filling of the orbitals, 9 runs (20 atoms, spin-polarised, light settings): from 22 s (12 k-points) to 17 min (18 k-points) on 4 vCPUs (AMD EPYC), summing to 67 min.", "r²SCAN+U relaxation, 8 runs (spin-polarised): from 15 s (20 atoms, 54 k-points, 6 steps) to 3.6 min (40 atoms, 48 k-points, 12 steps) on 16 vCPUs (AMD EPYC), summing to 9.7 min.", "r²SCAN+U single point, 6 runs (spin-polarised, light settings): from 31 s (20 atoms, 96 k-points) to 2.2 min (40 atoms, 48 k-points) on 16 vCPUs (AMD EPYC), summing to 7.6 min.", "r²SCAN+U single point, 4 runs (20 atoms, 54 k-points, spin-polarised): 75 s to 2.4 min each on 4 vCPUs (AMD EPYC), summing to 7.0 min.", "r²SCAN+U single point with band energies, 3 runs (20 atoms, 192 k-points, spin-polarised): from 26 s (bands at 15 k-points) to 43 s (bands at 201 k-points) on 16 vCPUs (AMD EPYC), summing to 1.8 min.", "The learned potential PET-OMat, first guess at the structure, which DFT may not use (20 atoms): 19 s on 4 vCPUs (Intel Xeon).", "r²SCAN+U single point, 21 runs (20 atoms): from 9 s (54 k-points, light settings) to 1.8 min (54 k-points, spin-polarised) on 4 vCPUs (AMD EPYC), summing to 17 min.", "r²SCAN+U single point, 28 runs: from 12 s (20 atoms, 144 k-points, spin-polarised, light settings) to 17 min (80 atoms, 48 k-points, spin-polarised) on 16 vCPUs (AMD EPYC), summing to 34 min.", "r²SCAN+U single point (80 atoms, 5×5×5 k-mesh, spin-polarised): 26 min on 32 vCPUs (AMD EPYC).", "r²SCAN+U relaxation, 11 runs: from 15 s (20 atoms, 48 k-points, 7 steps) to 16 min (80 atoms, 3×3×3 k-mesh, spin-polarised, 7 steps) on 16 vCPUs (AMD EPYC), summing to 26 min.", "r²SCAN+U single point with band energies, 2 runs (20 atoms, 200 k-points): 15 s (bands at 81 k-points) and 17 s (bands at 53 k-points) on 16 vCPUs (AMD EPYC).", "r²SCAN+U single point with band energies (20 atoms, 200 k-points, bands at 7 k-points): 26 s on 4 vCPUs (AMD EPYC).", "The learned potential PET-OMat, relaxations of the shaken end members, with the choice of their supercell (80 atoms): 34 s on 4 vCPUs (AMD EPYC).", "icet and the learned potential PET-OMat, search for a special quasirandom structure, and its relaxation to start DFT from (80 atoms): 38 s on 4 vCPUs (AMD EPYC).", "Together these used 46 vCPU-hours.", "Its runs, timed or not, include those on its pure end members."]}}